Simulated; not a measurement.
{"formula": "SiC", "space_group": "R3m", "property": "dielectric response", "method": {"name": "r²SCAN perturbation theory, at 0 K", "program": "dft", "known_error": "In our tests against measurements, in r²SCAN, electronic permittivities of main-group and closed-shell compounds were typically 4% too high (65 crystals), and static ones under 20 were 4% off (85, mostly measured at room temperature)."}, "notes": ["The indices and the reflectance, at normal incidence, hold well below the gap and above the vibrations, and the polarisability is by Clausius and Mossotti's relation. A single permittivity is a mean over directions, and the single index and the reflectance follow from the mean electronic permittivity. The principal indices are listed lowest first, and the birefringence is their spread.", "Tensors have x along a and y in the plane of a and b, and a Born tensor is that of the atom at its site's listed position, with a row for each direction of the field. An element's sites are numbered in the structure's order.", "The listed frequencies are harmonic, at Γ and transverse, with each degenerate set given once. Stability away from Γ wasn't calculated.", "The static permittivity is for a cell that keeps its shape, so it leaves out any part from a piezoelectric strain.", "The remaining notes are on the crystal's structure and ground state.", "The gap in r²SCAN is typically 20 to 30% too narrow, by our tests."], "caution": "Some of these results are doubtful; see the notes after them.", "structure": {"cell": {"a": 3.078, "c": 83.093}, "sites": [["Si", "3a", 0, 0, 0], ["Si", "3a", 0, 0, 0.0606], ["Si", "3a", 0, 0, 0.1213], ["Si", "3a", 0, 0, 0.2424], ["Si", "3a", 0, 0, 0.3031], ["Si", "3a", 0, 0, 0.4243], ["Si", "3a", 0, 0, 0.5152], ["Si", "3a", 0, 0, 0.6061], ["Si", "3a", 0, 0, 0.697], ["Si", "3a", 0, 0, 0.8182], ["Si", "3a", 0, 0, 0.8788], ["C", "3a", 0, 0, 0.0227], ["C", "3a", 0, 0, 0.0833], ["C", "3a", 0, 0, 0.144], ["C", "3a", 0, 0, 0.2652], ["C", "3a", 0, 0, 0.3258], ["C", "3a", 0, 0, 0.4471], ["C", "3a", 0, 0, 0.538], ["C", "3a", 0, 0, 0.6289], ["C", "3a", 0, 0, 0.7198], ["C", "3a", 0, 0, 0.8409], ["C", "3a", 0, 0, 0.9016]], "relaxed_in": "r²SCAN", "starting_structure": "a calculated one from the Materials Project"}, "values": {"static_permittivity": 9.93, "electronic_permittivity": 6.61, "ionic_permittivity": 3.32, "refractive_index": 2.57, "principal_refractive_indices": [2.558, 2.558, 2.598], "birefringence": 0.041, "reflectance_below_the_gap": 0.194, "electronic_polarisability_Å3_per_formula_unit": 3.21, "static_permittivity_tensor": [[9.78, 0, 0], [0, 9.78, 0], [0, 0, 10.2]], "electronic_permittivity_tensor": [[6.54, 0, 0], [0, 6.54, 0], [0, 0, 6.75]], "born_charges_e": [{"site": "Si1", "mean": 2.75, "tensor": [[2.72, 0, 0], [0, 2.72, 0], [0, 0, 2.8]]}, {"site": "Si2", "mean": 2.77, "tensor": [[2.7, 0, 0], [0, 2.7, 0], [0, 0, 2.9]]}, {"site": "Si3", "mean": 2.77, "tensor": [[2.7, 0, 0], [0, 2.7, 0], [0, 0, 2.9]]}, {"site": "Si4", "mean": 2.75, "tensor": [[2.72, 0, 0], [0, 2.72, 0], [0, 0, 2.8]]}, {"site": "Si5", "mean": 2.77, "tensor": [[2.7, 0, 0], [0, 2.7, 0], [0, 0, 2.89]]}, {"site": "Si6", "mean": 2.67, "tensor": [[2.7, 0, 0], [0, 2.7, 0], [0, 0, 2.63]]}, {"site": "Si7", "mean": 2.67, "tensor": [[2.69, 0, 0], [0, 2.69, 0], [0, 0, 2.62]]}, {"site": "Si8", "mean": 2.67, "tensor": [[2.69, 0, 0], [0, 2.69, 0], [0, 0, 2.62]]}, {"site": "Si9", "mean": 2.67, "tensor": [[2.69, 0, 0], [0, 2.69, 0], [0, 0, 2.63]]}, {"site": "Si10", "mean": 2.75, "tensor": [[2.72, 0, 0], [0, 2.72, 0], [0, 0, 2.8]]}, {"site": "Si11", "mean": 2.77, "tensor": [[2.7, 0, 0], [0, 2.7, 0], [0, 0, 2.89]]}, {"site": "C1", "mean": -2.74, "tensor": [[-2.69, 0, 0], [0, -2.69, 0], [0, 0, -2.82]]}, {"site": "C2", "mean": -2.72, "tensor": [[-2.68, 0, 0], [0, -2.68, 0], [0, 0, -2.8]]}, {"site": "C3", "mean": -2.73, "tensor": [[-2.71, 0, 0], [0, -2.71, 0], [0, 0, -2.77]]}, {"site": "C4", "mean": -2.73, "tensor": [[-2.69, 0, 0], [0, -2.69, 0], [0, 0, -2.82]]}, {"site": "C5", "mean": -2.73, "tensor": [[-2.71, 0, 0], [0, -2.71, 0], [0, 0, -2.77]]}, {"site": "C6", "mean": -2.72, "tensor": [[-2.72, 0, 0], [0, -2.72, 0], [0, 0, -2.73]]}, {"site": "C7", "mean": -2.72}, {"site": "C8", "mean": -2.72}, {"site": "C9", "mean": -2.72, "tensor": [[-2.72, 0, 0], [0, -2.72, 0], [0, 0, -2.73]]}, {"site": "C10", "mean": -2.73, "tensor": [[-2.69, 0, 0], [0, -2.69, 0], [0, 0, -2.82]]}, {"site": "C11", "mean": -2.73, "tensor": [[-2.71, 0, 0], [0, -2.71, 0], [0, 0, -2.77]]}], "infrared_active_frequencies_cm-1": [86, 86, 158, 159, 159, 162, 215, 216, 251, 253, 269, 269, 307, 310, 438, 440, 542, 545, 606, 607, 769, 770, 772, 774, 782, 784, 789, 790, 791, 797, 798, 800, 850, 850, 880, 881, 917, 918, 945, 950, 966, 967], "permittivity_that_each_adds": [0.0, 0.0, 0.0, 0.0, 0.0, 0.0, 0.0, 0.0, 0.0, 0.0, 0.0, 0.0, 0.0, 0.0, 0.0, 0.0, 0.0, 0.0, 0.0, 0.0, 0.0, 0.0, 0.0, 0.0, 0.0, 0.0, 1.16, 0.0, 0.0, 0.01, 0.0, 2.14, 0.0, 0.0, 0.0, 0.0, 0.0, 0.0, 0.0, 0.0, 0.0, 0.0], "other_optical_frequencies_cm-1": [], "highest_polar_longitudinal_frequency_cm-1": 978}, "measured": ["Measured on SiC (phase not stated): electronic permittivity 6.5.", "Measured on SiC (α): electronic permittivity 6.7 (from n squared).", "Measured on SiC (phase not stated): electronic permittivity 6.7 (approximate).", "Measured on SiC (3C (zinc blende), F-43m): highest zone-centre phonon 797.5 cm⁻¹ (292 K, FTIR reflectance).", "Measured on SiC (α, P63mc): refractive index 2.55.", "Measured on SiC (wurtzite, P63mc): refractive index 2.654.", "Measured on SiC (phase not stated): refractive index 2.68 (average index).", "Measured on SiC (phase not stated): size of the birefringence 0.043 (visible).", "Measured on SiC (hexagonal (synthetic moissanite), P63mc): size of the birefringence 0.043 (single crystal, at 589 nm).", "Measured on SiC (phase not stated): size of the birefringence 0.043 (single crystal, at 589 nm).", "Measured on SiC (α, P63mc): static permittivity 9.7 (static (0 Hz)).", "Measured on SiC (4H, P63mc): static permittivity 10.2.", "Measured on SiC (α, P63mc): static permittivity 9.8.", "Measured on SiC (3C, F-43m): zone-centre LO phonon 971 cm⁻¹ (single crystal, 298 K, Raman).", "Measured on SiC (β, F-43m): zone-centre LO phonon 970 cm⁻¹.", "Measured on SiC (phase not stated): zone-centre LO phonon 29.15 THz, or 972.3 cm⁻¹."], "ground_state": {"method": "r²SCAN", "program": "dft", "energy_above_hull_meV_per_atom": 0, "magnetic_order": "none"}, "notes_on_the_results": {"notes": ["The k-mesh may be coarse for the vibrations. It wasn't refined further, since a small error in their forces would change the static permittivity by under 4%.", "Of the 3.32 that the ions add to the mean permittivity, 2.14 comes from the vibration at 800 cm⁻¹ (kinetic energy 70% C and 30% Si) and 1.16 from that at 789 cm⁻¹ (70% C and 30% Si). The polar vibrations' mean frequency, weighted by what each adds and taken over inverse squares, is 796 cm⁻¹.", "The lowest optical vibration's kinetic energy is 71% Si and 29% C, and the highest one's 71% C and 29% Si."]}, "run_times": {"this_property": ["r²SCAN DFPT Γ-point phonons, permittivity and Born charges with their ground state (22 atoms, 64 k-points, further k-points of its own for the field's response): 52 s on 16 vCPUs (AMD EPYC)."]}}